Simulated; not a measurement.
{"series": "Ions by the loss of vinyl from MH(vinyl)3, in the gas", "what_changes": "the central atom, M", "about": "These values are gathered from the members' own records, and the series may have further members that aren't given here. A pair of members is compared in the methods that have both. The methods disagree on it if two put it in opposite orders, each by more than any stated margin, and it's otherwise too close to tell if one is within that margin. Signs are counted likewise. A percentage is null where the mean size is within the margin. Agreement between methods doesn't show that they're right.", "quantities": [{"quantity": "the threshold at 0 K of dissociative attachment, with the electron on what is lost, in eV", "methods_and_checks": ["A threshold is the least energy that an electron has to bring for the parts at rest, with no barrier or resonance calculated, and a negative one means that the step gives out energy. Single points in PySCF, in a triple-zeta basis with diffuse functions (quadruple zeta for CCSD(T)), on ωB97X-D3(BJ) structures, with a shared spin–orbit shift and, unless the value is vertical, zero-point energy. A member may never have been made. Each ion has the lowest form that any start reached. Other isomers weren't searched for, and may lie lower. Thresholds of attachment aren't checked against measurements."], "members": [{"member": "e⁻ + TiH(vinyl)3 → TiH(vinyl)2 + C2H3⁻", "note": "TiH(vinyl)3 has 3 further Ti–C contacts at a bonding distance (2.35 Å) and 3 further Ti–H contacts at a bonding distance (2.07 Å). TiH(vinyl)2 has 2 further Ti–C contacts at a bonding distance (2.34 Å) and 2 further Ti–H contacts at a bonding distance (2.06 Å). ωB97M-V is 0.38 eV from CCSD(T) for this value, so the main value is unsure.", "ωB97M-V": 1.92, "PBE0-D3(BJ)": 2.21, "r²SCAN-D4": 2.31, "B2GP-PLYP-D3(BJ)": 2.37, "CCSD(T)": 2.31}, {"member": "e⁻ + ZrH(vinyl)3 → ZrH(vinyl)2 + C2H3⁻", "note": "ZrH(vinyl)3 has 3 further Zr–C contacts at a bonding distance (2.54 Å) and 3 further Zr–H contacts at a bonding distance (2.25 Å). ZrH(vinyl)2 has 2 further Zr–C contacts at a bonding distance (2.48 Å) and 2 further Zr–H contacts at a bonding distance (2.20 Å).", "ωB97M-V": 2.75, "PBE0-D3(BJ)": 2.85, "r²SCAN-D4": 2.77, "B2GP-PLYP-D3(BJ)": 2.92, "CCSD(T)": 2.83}, {"member": "e⁻ + HfH(vinyl)3 → HfH(vinyl)2 + C2H3⁻", "note": "HfH(vinyl)3 has 3 further Hf–C contacts at a bonding distance (2.61 Å) and 3 further Hf–H contacts at a bonding distance (2.36, 2.37 Å). HfH(vinyl)2 has 2 further Hf–C contacts at a bonding distance (2.51 Å) and 2 further Hf–H contacts at a bonding distance (2.24 Å).", "ωB97M-V": 3.08, "PBE0-D3(BJ)": 3.16, "r²SCAN-D4": 3.09, "B2GP-PLYP-D3(BJ)": 3.24, "CCSD(T)": 3.12}, {"member": "e⁻ + VH(vinyl)3 → VH(vinyl)2 + C2H3⁻", "note": "VH(vinyl)3 has 2 further V–C contacts at a bonding distance (2.23, 2.31 Å) and 2 further V–H contacts at a bonding distance (1.90, 2.03 Å). VH(vinyl)2 has 2 further V–C contacts at a bonding distance (2.29 Å) and 2 further V–H contacts at a bonding distance (2.00 Å). ωB97M-V is 0.38 eV from CCSD(T) for this value, so the main value is unsure.", "ωB97M-V": 1.34, "PBE0-D3(BJ)": 1.58, "r²SCAN-D4": 1.78, "B2GP-PLYP-D3(BJ)": 1.76, "CCSD(T)": 1.72}], "agreement": {"margin": 0.05, "all methods": {"on_each_member's_sign": {"agree": 4, "disagree": 0}, "on_each_pair's_order": {"agree": 6, "disagree": 0}}, "PBE0-D3(BJ) against ωB97M-V": {"on_each_member's_sign": {"agree": 4, "disagree": 0}, "on_each_pair's_order": {"agree": 6, "disagree": 0}, "mean_difference": 0.178, "mean_absolute_difference_as_percent_of_the_mean_size": 7.8, "mean_absolute_difference_in_changes_between_members_as_percent_of_their_mean_size": 12.7}, "r²SCAN-D4 against ωB97M-V": {"on_each_member's_sign": {"agree": 4, "disagree": 0}, "on_each_pair's_order": {"agree": 6, "disagree": 0}, "mean_difference": 0.215, "mean_absolute_difference_as_percent_of_the_mean_size": 9.5, "mean_absolute_difference_in_changes_between_members_as_percent_of_their_mean_size": 27.4}, "B2GP-PLYP-D3(BJ) against ωB97M-V": {"on_each_member's_sign": {"agree": 4, "disagree": 0}, "on_each_pair's_order": {"agree": 6, "disagree": 0}, "mean_difference": 0.3, "mean_absolute_difference_as_percent_of_the_mean_size": 13.2, "mean_absolute_difference_in_changes_between_members_as_percent_of_their_mean_size": 18.5}, "CCSD(T) against ωB97M-V": {"on_each_member's_sign": {"agree": 4, "disagree": 0}, "on_each_pair's_order": {"agree": 6, "disagree": 0}, "mean_difference": 0.223, "mean_absolute_difference_as_percent_of_the_mean_size": 9.8, "mean_absolute_difference_in_changes_between_members_as_percent_of_their_mean_size": 22.3}}}, {"quantity": "the threshold at 0 K of dissociative ionisation, in eV", "methods_and_checks": ["A threshold is the least energy that an electron has to bring for the parts at rest, with no barrier or resonance calculated, and a negative one means that the step gives out energy. Single points in PySCF, in a triple-zeta basis with diffuse functions (quadruple zeta for CCSD(T)), on ωB97X-D3(BJ) structures, with a shared spin–orbit shift and, unless the value is vertical, zero-point energy. A member may never have been made. Each ion has the lowest form that any start reached. Other isomers weren't searched for, and may lie lower. The check that follows covers only the members that are marked as within it. On 16 measured thresholds of dissociative ionisation (of halomethanes, three hydrides and three carbonyls), ωB97M-V is off by a mean of 0.25 eV (2.1%), which passes the limit of 3% that was set beforehand, as do its trends."], "members": [{"member": "e⁻ + TiH(vinyl)3 → TiH(vinyl)2⁺ + C2H3 + 2 e⁻", "note": "TiH(vinyl)3 has 3 further Ti–C contacts at a bonding distance (2.35 Å) and 3 further Ti–H contacts at a bonding distance (2.07 Å).", "ωB97M-V": 9.54, "PBE0-D3(BJ)": 9.55, "r²SCAN-D4": 9.47, "B2GP-PLYP-D3(BJ)": 9.64, "CCSD(T)": 9.74}, {"member": "e⁻ + ZrH(vinyl)3 → ZrH(vinyl)2⁺ + C2H3 + 2 e⁻", "note": "ZrH(vinyl)3 has 3 further Zr–C contacts at a bonding distance (2.54 Å) and 3 further Zr–H contacts at a bonding distance (2.25 Å).", "ωB97M-V": 9.63, "PBE0-D3(BJ)": 9.54, "r²SCAN-D4": 9.44, "B2GP-PLYP-D3(BJ)": 9.68, "CCSD(T)": 9.73}, {"member": "e⁻ + HfH(vinyl)3 → HfH(vinyl)2⁺ + C2H3 + 2 e⁻", "note": "HfH(vinyl)3 has 3 further Hf–C contacts at a bonding distance (2.61 Å) and 3 further Hf–H contacts at a bonding distance (2.36, 2.37 Å).", "ωB97M-V": 9.91, "PBE0-D3(BJ)": 9.83, "r²SCAN-D4": 9.75, "B2GP-PLYP-D3(BJ)": 9.95, "CCSD(T)": 9.97}, {"member": "e⁻ + VH(vinyl)3 → VH(vinyl)2⁺ (rearranged) + C2H3 + 2 e⁻", "note": "VH(vinyl)3 has 2 further V–C contacts at a bonding distance (2.23, 2.31 Å) and 2 further V–H contacts at a bonding distance (1.90, 2.03 Å). VH(vinyl)2⁺ has 2 stretched or broken V–H bonds (2.77, 2.84 Å) and 1 new C–C contact at a bonding distance (1.48 Å). So this value isn't comparable with an intact ion's. ωB97M-V is 0.66 eV from CCSD(T) for this value, so the main value is unsure. CCSD(T) is unsure, since its triples move it by 1.02 eV for this value.", "ωB97M-V": 7.71, "PBE0-D3(BJ)": 7.72, "r²SCAN-D4": 8.14, "B2GP-PLYP-D3(BJ)": 8.08, "CCSD(T)": 8.37}], "agreement": {"margin": 0.05, "all methods": {"on_each_member's_sign": {"agree": 4, "disagree": 0}, "on_each_pair's_order": {"agree": 5, "disagree": 0, "too_close_to_tell": 1}}, "PBE0-D3(BJ) against ωB97M-V": {"on_each_member's_sign": {"agree": 4, "disagree": 0}, "on_each_pair's_order": {"agree": 5, "disagree": 0, "too_close_to_tell": 1}, "mean_difference": -0.0375, "mean_absolute_difference_as_percent_of_the_mean_size": 0.5, "mean_absolute_difference_in_changes_between_members_as_percent_of_their_mean_size": 5.8}, "r²SCAN-D4 against ωB97M-V": {"on_each_member's_sign": {"agree": 4, "disagree": 0}, "on_each_pair's_order": {"agree": 5, "disagree": 0, "too_close_to_tell": 1}, "mean_difference": 0.0025, "mean_absolute_difference_as_percent_of_the_mean_size": 2.3, "mean_absolute_difference_in_changes_between_members_as_percent_of_their_mean_size": 29.1}, "B2GP-PLYP-D3(BJ) against ωB97M-V": {"on_each_member's_sign": {"agree": 4, "disagree": 0}, "on_each_pair's_order": {"agree": 5, "disagree": 0, "too_close_to_tell": 1}, "mean_difference": 0.14, "mean_absolute_difference_as_percent_of_the_mean_size": 1.5, "mean_absolute_difference_in_changes_between_members_as_percent_of_their_mean_size": 15.5}, "CCSD(T) against ωB97M-V": {"on_each_member's_sign": {"agree": 4, "disagree": 0}, "on_each_pair's_order": {"agree": 5, "disagree": 0, "too_close_to_tell": 1}, "mean_difference": 0.255, "mean_absolute_difference_as_percent_of_the_mean_size": 2.8, "mean_absolute_difference_in_changes_between_members_as_percent_of_their_mean_size": 28.4}}}, {"quantity": "the threshold at 0 K of dissociative attachment, with the electron on what remains, in eV", "methods_and_checks": ["A threshold is the least energy that an electron has to bring for the parts at rest, with no barrier or resonance calculated, and a negative one means that the step gives out energy. Single points in PySCF, in a triple-zeta basis with diffuse functions (quadruple zeta for CCSD(T)), on ωB97X-D3(BJ) structures, with a shared spin–orbit shift and, unless the value is vertical, zero-point energy. A member may never have been made. Each ion has the lowest form that any start reached. Other isomers weren't searched for, and may lie lower. Thresholds of attachment aren't checked against measurements."], "members": [{"member": "e⁻ + TiH(vinyl)3 → TiH(vinyl)2⁻ (rearranged) + C2H3", "note": "TiH(vinyl)3 has 3 further Ti–C contacts at a bonding distance (2.35 Å) and 3 further Ti–H contacts at a bonding distance (2.07 Å). TiH(vinyl)2⁻ has 1 stretched or broken Ti–H bond (2.99 Å). So this value isn't comparable with an intact ion's. ωB97M-V is 0.49 eV from CCSD(T) for this value, so the main value is unsure. CCSD(T) is unsure, since its triples move it by 0.74 eV for this value.", "ωB97M-V": 1.99, "PBE0-D3(BJ)": 2.14, "r²SCAN-D4": 2.24, "B2GP-PLYP-D3(BJ)": 2.47, "CCSD(T)": 2.48}, {"member": "e⁻ + ZrH(vinyl)3 → ZrH(vinyl)2⁻ (rearranged) + C2H3", "note": "ZrH(vinyl)3 has 3 further Zr–C contacts at a bonding distance (2.54 Å) and 3 further Zr–H contacts at a bonding distance (2.25 Å). ZrH(vinyl)2⁻ has 1 stretched or broken Zr–H bond (2.89 Å). So this value isn't comparable with an intact ion's. The methods disagree on the spin of ZrH(vinyl)2⁻: the triplet is lower in r²SCAN-D4, by up to 0.05 eV. The relaxed ZrH(vinyl)2⁻ is taken as the singlet in every method.", "ωB97M-V": 2.92, "PBE0-D3(BJ)": 2.78, "r²SCAN-D4": 2.65, "B2GP-PLYP-D3(BJ)": 2.83, "CCSD(T)": 2.73}, {"member": "e⁻ + HfH(vinyl)3 → HfH(vinyl)2⁻ (rearranged) + C2H3", "note": "HfH(vinyl)3 has 3 further Hf–C contacts at a bonding distance (2.61 Å) and 3 further Hf–H contacts at a bonding distance (2.36, 2.37 Å). HfH(vinyl)2⁻ has 1 stretched or broken Hf–H bond (2.91 Å). So this value isn't comparable with an intact ion's.", "ωB97M-V": 3.17, "PBE0-D3(BJ)": 3.01, "r²SCAN-D4": 2.89, "B2GP-PLYP-D3(BJ)": 3.11, "CCSD(T)": 2.99}, {"member": "e⁻ + VH(vinyl)3 → VH(vinyl)2⁻ (rearranged) + C2H3", "note": "VH(vinyl)3 has 2 further V–C contacts at a bonding distance (2.23, 2.31 Å) and 2 further V–H contacts at a bonding distance (1.90, 2.03 Å). VH(vinyl)2⁻ has 2 stretched or broken V–H bonds (3.17, 3.18 Å). So this value isn't comparable with an intact ion's. ωB97M-V is 0.51 eV from CCSD(T) for this value, so the main value is unsure. CCSD(T) is unsure, since its triples move it by 0.89 eV for this value.", "ωB97M-V": 0.92, "PBE0-D3(BJ)": 1.03, "r²SCAN-D4": 1.3, "B2GP-PLYP-D3(BJ)": 1.35, "CCSD(T)": 1.43}], "agreement": {"margin": 0.05, "all methods": {"on_each_member's_sign": {"agree": 4, "disagree": 0}, "on_each_pair's_order": {"agree": 6, "disagree": 0}}, "PBE0-D3(BJ) against ωB97M-V": {"on_each_member's_sign": {"agree": 4, "disagree": 0}, "on_each_pair's_order": {"agree": 6, "disagree": 0}, "mean_difference": -0.01, "mean_absolute_difference_as_percent_of_the_mean_size": 6.2, "mean_absolute_difference_in_changes_between_members_as_percent_of_their_mean_size": 15.4}, "r²SCAN-D4 against ωB97M-V": {"on_each_member's_sign": {"agree": 4, "disagree": 0}, "on_each_pair's_order": {"agree": 6, "disagree": 0}, "mean_difference": 0.02, "mean_absolute_difference_as_percent_of_the_mean_size": 13.1, "mean_absolute_difference_in_changes_between_members_as_percent_of_their_mean_size": 32.6}, "B2GP-PLYP-D3(BJ) against ωB97M-V": {"on_each_member's_sign": {"agree": 4, "disagree": 0}, "on_each_pair's_order": {"agree": 6, "disagree": 0}, "mean_difference": 0.19, "mean_absolute_difference_as_percent_of_the_mean_size": 11.8, "mean_absolute_difference_in_changes_between_members_as_percent_of_their_mean_size": 28.6}, "CCSD(T) against ωB97M-V": {"on_each_member's_sign": {"agree": 4, "disagree": 0}, "on_each_pair's_order": {"agree": 6, "disagree": 0}, "mean_difference": 0.158, "mean_absolute_difference_as_percent_of_the_mean_size": 15.2, "mean_absolute_difference_in_changes_between_members_as_percent_of_their_mean_size": 36.1}}}]}